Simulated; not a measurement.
{"formula": "BiMnSe2Cl", "space_group": "C2/m", "property": "effective masses", "method": {"name": "r²SCAN+rVV10 without spin–orbit coupling or phonons, as the bare bands' conductivity masses, averaged over each edge's carriers at 300 K", "program": "The DFT code and BoltzTraP2 26.3.1", "known_error": "We have no test on magnets, whose masses depend strongly on the functional."}, "notes": ["A carrier's mass is the harmonic mean over directions.", "The distance to the next band is the least at one k-point, among the states within 0.1 eV of the edge.", "The masses are averaged over magnetic domains.", "Spin–orbit coupling on its heavy atoms can change the masses markedly.", "The moments are held in their order, which a real crystal may have lost at 300 K. Another order, even of nearly the same energy, can halve or double a heavy mass.", "The remaining notes are on the crystal's structure and ground state.", "Without spin–orbit coupling, the gap in r²SCAN+rVV10 of a compound of Pb, Bi or Po can be far wider than the real one, as it is in PbTe and Bi₂Te₃.", "With spin–orbit coupling a gap in r²SCAN+rVV10 is usually too narrow, so it needn't be nearer the real one than the gap without.", "r²SCAN+rVV10 can choose the wrong magnetic order, or give one to a crystal that really has none."], "caution": "The crystal's structure or ground state is in some doubt; see the notes after the results.", "values": {"electron_mass_mₑ": 0.4, "electron_masses_by_direction_mₑ": {"along b": 0.21, "at 22° from [101]": 0.61, "at 6° from [10−1]": 0.8}, "electron_density_of_states_mass_mₑ": 0.43, "effective_density_of_conduction_states_at_300_K_per_cm3": 7.1e+18, "distance_to_the_next_conduction_band_of_its_spin_eV": 0.43, "hole_mass_mₑ": 0.7, "hole_masses_by_direction_mₑ": {"along a": 0.45, "along b": 0.53, "normal to the ab plane": 5.6}, "hole_density_of_states_mass_mₑ": 1.8, "effective_density_of_valence_states_at_300_K_per_cm3": 5.9e+19, "distance_to_the_next_valence_band_of_its_spin_eV": 0.16}, "structure": {"cell": {"a": 12.859, "b": 3.967, "c": 9.713, "beta": 92.49}, "sites": [["Bi", "4i", 0.2756, 0, 0.2943], ["Mn", "2a", 0, 0, 0], ["Mn", "2c", 0, 0, 0.5], ["Se", "4i", 0.0762, 0, 0.7532], ["Se", "4i", 0.365, 0, 0.5549], ["Cl", "4i", 0.3762, 0, 0.9312]], "relaxed_in": "r²SCAN+rVV10", "starting_structure": "a calculated one, made by putting other elements into a structure from the Materials Project or the Crystallography Open Database and relaxing it with the learned potential PET-OMat"}, "ground_state": {"method": "r²SCAN+rVV10", "program": "dft", "energy_above_hull_meV_per_atom": 15, "magnetic_order": "antiferromagnetic"}, "notes_on_the_results": {"notes": ["The magnetic cell is twice as large as the crystal's primitive cell. That folds the bands, so the next band can be the same one, brought from another wavevector.", "The remaining notes are on the crystal's structure and ground state.", "The ground state's band edges weren't searched for again with spin–orbit coupling, so its gap with that may be too wide."]}, "run_times": {"this_property": ["r²SCAN+rVV10 single point with band energies, 5 runs (20 atoms, 96 k-points, spin-polarised): from 44 s (bands at 61 k-points) to 4.7 min (bands at 320 k-points) on 16 vCPUs, summing to 11 min.", "BoltzTraP2, band interpolation and Boltzmann transport (20 atoms, 8 bands, 542 irreducible k-points): 7 s on 4 vCPUs (AMD EPYC).", "Together these used 3.0 vCPU-hours."]}}